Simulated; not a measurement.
{"formula": "MgZn3S4", "space_group": "I-42m", "property": "point defect", "of": {"defect": "N on S's site"}, "method": {"name": "HSE06 supercell at one k-point, with the atoms held where r²SCAN left them after a search in PBEsol, and corrected for its size", "program": "VASP 6.6.1, with our DFT code for the band gap and the permittivities, and pydefect 0.10.1 for the correction", "known_error": "Only two deep acceptors' levels were checked, which were 0.06 and 0.13 eV deeper than measured; it binds localised holes less deeply than our study in r²SCAN, by up to 2 eV in the widest gaps."}, "notes": ["Charges from +3 to −1 were calculated, in a supercell of 48 atoms whose images lie 10.2 Å apart. There, at one mean-value k-point, away from Γ, VASP relaxed 17 defect structures with PBEsol, and then, with r²SCAN, the best at each charge that the defect held. A relaxation stops, often at its first step in the second functional, once it is predicted to gain under 4 meV more in the first or 8 meV in the second, and that gain is counted. One that runs out of steps may have up to 50 meV left. The size correction (after Kumagai and Oba) uses a static permittivity of 7.9 to 8.0 by axis.", "Only the nearest neighbours are listed, so longer bonds may be left out.", "The remaining notes are on the crystal's structure and ground state.", "The gap in r²SCAN is typically 20 to 30% too narrow, by our tests."], "caution": "Some of these results are doubtful; see the notes after them.", "values": {"host_band_gap_eV": 3.62, "stable_charges": null, "transition_levels": [{"charges": "+2/0", "above_valence_band_eV": null, "below_conduction_band_eV": null}, {"charges": "0/-1", "above_valence_band_eV": 0.54, "below_conduction_band_eV": 3.08}]}, "structure": {"cell": {"a": 5.459, "c": 10.907}, "sites": [["Mg", "2a", 0, 0, 0], ["Zn", "2b", 0, 0, 0.5], ["Zn", "4d", 0, 0.5, 0.25], ["S", "8i", 0.2423, 0.2423, 0.3718]], "relaxed_in": "r²SCAN", "starting_structure": "a calculated one from the Alexandria database"}, "ground_state": {"method": "r²SCAN", "program": "our DFT code", "energy_above_hull_meV_per_atom": 17, "magnetic_order": "none"}, "notes_on_the_results": {"notes": ["VASP then ran HSE06 on four of the defect's structures and on the perfect cell, with the atoms held. Those are the states that were stable in r²SCAN or might become so, and the hybrid hasn't tested any other charge. The valence-band top is the perfect cell's highest level, moved by r²SCAN's step from its k-point to the true top, and the gap of 3.6 eV is HSE06's by our DFT code.", "At a charge of +1 it was run only without spin, between two states that have spin. So a lower state there may have been missed, and the level that skips it isn't settled.", "As the Fermi level rises through the gap, the defect's charge seems to go from +2 to 0, then −1. (+2/0) isn't settled, and came out 0.13 eV above the valence-band top and 3.48 eV below the conduction-band bottom. It takes more than one electron at once, but there the charge +1 lies 0.01 eV higher, so near that a negative U isn't shown. (0/−1) lies 0.54 eV above the valence-band top and 3.08 eV below the conduction-band bottom.", "Counting from the valence-band top, the study from r²SCAN's energies, in the same gap, has (0/−1) at 0.77 eV. That study's energy at a charge of 0 isn't plain r²SCAN's, whose self-interaction tends to spread a carrier. The trapped hole's energy is taken from its orbital, as calculated in the same structure without that carrier.", "At a charge of −1, it has 3 Zn at 1.96 Å and 1 Mg at 2.03 Å, where S had 3 Zn at 2.34 Å and 1 Mg at 2.43 Å. At a charge of 0, with one unpaired electron and 72% of the atoms' spin on one N, it has 3 Zn at 2.01 Å and 1 Mg at 2.24 Å, where S had 3 Zn at 2.34 Å and 1 Mg at 2.43 Å. At a charge of +2, with one unpaired electron and 81% of the atoms' spin on one N and one S, it has 1 S at 1.71 Å and 3 Zn at 2.08 to 2.17 Å, where S had 3 Zn at 2.34 Å and 1 Mg at 2.43 Å (of which 1 Mg is now 4.17 Å away), and lies 1.2 Å off the site, and one S atom has moved 1.1 Å towards the defect's site.", "At a charge of +2, HSE06 leaves a force of 1.1 eV/Å, net of any in the perfect cell, on an atom, so that state might gain up to some tenths of an eV by relaxing. With self-interaction taken out, the study in r²SCAN traps a hole 0.77 eV from the valence-band top, at a charge of 0. Methods can differ by half an eV or more on such a carrier, even on one structure.", "That near the valence-band top, and at so high a charge, (+2/0) may not lie in the gap at all, given the error of the correction for the cell's size.", "No starting structure put a second hole into the first one's distortion, so a state with two may lie lower than any here, which would deepen its level or add one.", "HSE06 often makes so wide a gap too narrow, by a few tenths of an eV or, in the widest, by over 2 eV, so levels may lie further from one edge or both than is given, and one just inside the true gap may be missed."]}, "run_times": {"this_property": ["Our DFT code, r²SCAN single point (8 atoms, 75 k-points): 7 s on 4 vCPUs (AMD EPYC).", "Our DFT code, HSE06 single point (8 atoms, 75 k-points): 20 s on 16 vCPUs (AMD EPYC).", "Our DFT code, r²SCAN single point with band energies (8 atoms, 147 k-points, bands at 4 k-points): 10 s on 4 vCPUs (AMD EPYC).", "Our DFT code, r²SCAN DFPT Γ-point phonons, permittivity and Born charges with their ground state (8 atoms, 5×5×5 k-mesh, further k-points of its own for the field's response): 21 s on 16 vCPUs (AMD EPYC).", "pydefect, finite-size charge corrections, 24 runs: 2 to 4 s each on 4 vCPUs, summing to 59 s.", "Its runs, timed or not, include those on the perfect crystal, and the semilocal search for the defect's structures."]}}